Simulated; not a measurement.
{"formula": "KBe2B2O4(BO3)", "space_group": "Pmn2_1", "property": "band gap", "method": {"name": "HSE06, without phonons or spin–orbit coupling, but for the values that name the coupling", "program": "dft"}, "notes": ["Coordinates of k are in the reciprocal axes of the conventional cell.", "The remaining notes are on the crystal's structure and ground state.", "A real form can lie above another if it is made at high pressure or temperature. DFT can also misrank two forms, as r²SCAN puts rutile above anatase, and hcp Co above bcc."], "structure": {"cell": {"a": 7.633, "b": 17.46, "c": 4.373}, "sites": [["K", "2a", 0, 0.135, 0], ["K", "2a", 0, 0.6453, 0.3925], ["Be", "4b", 0.1759, 0.4628, 0.2904], ["Be", "4b", 0.189, 0.9582, 0.9834], ["B", "2a", 0, 0.4908, 0.7978], ["B", "2a", 0, 0.9794, 0.4867], ["B", "4b", 0.1601, 0.8146, 0.0487], ["B", "4b", 0.1657, 0.3069, 0.3948], ["O", "2a", 0, 0.2751, 0.4345], ["O", "2a", 0, 0.492, 0.1102], ["O", "2a", 0, 0.8296, 0.1914], ["O", "2a", 0, 0.9726, 0.8], ["O", "4b", 0.1556, 0.4921, 0.6429], ["O", "4b", 0.1575, 0.9859, 0.3358], ["O", "4b", 0.1954, 0.7378, 0.001], ["O", "4b", 0.2054, 0.3739, 0.272], ["O", "4b", 0.236, 0.1276, 0.467]], "relaxed_in": "r²SCAN", "starting_structure": "a measured one from the Crystallography Open Database"}, "values": {"band_gap_eV": 6.72, "gap_type": "indirect", "valence_top_at": "zone-boundary point k = (0.5, 0.5, 0)", "conduction_bottom_at": "Γ", "least_direct_gap_eV": 6.78, "least_direct_gap_at": "Γ", "band_gap_with_spin_orbit_eV": 6.72}, "ground_state": {"method": "r²SCAN", "program": "dft", "energy_above_hull_meV_per_atom": 23, "band_gap_eV": 5.53, "magnetic_order": "none"}, "notes_on_the_results": {"notes": ["Spin–orbit coupling doesn't change the gap in r²SCAN on this structure, and so is taken not to change HSE06's.", "The remaining notes are on the crystal's structure and ground state.", "Another structure of this formula, a measured one (COD 4102582) in space group C2/c, lies 14 meV per atom below the crystal."], "on_the_method": {"known_error": "In our tests on 19 crystals other than halides to which it gave over 6 eV, HSE06 missed the measured gap, mostly an edge of absorption, by 0.65 eV on average, and was usually too narrow."}}, "run_times": {"this_property": ["HSE06 single point with band energies (52 atoms, 18 k-points, bands at 7 k-points): 44 s on 32 vCPUs (AMD EPYC).", "r²SCAN+SOC single point with band energies (52 atoms, 16 k-points, with a search for the band edges over many further k-points): 3.3 min on 16 vCPUs (AMD EPYC).", "Together these used 76 vCPU-minutes.", "Of these, the runs added for a study of the band edges with spin–orbit coupling (methods run: r²SCAN+SOC) used 52 vCPU-minutes.", "A calculation may also rest on runs that weren't added for it."]}}